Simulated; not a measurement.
{"formula": "LaY4Pd5", "space_group": "P4/mmm", "property": "orbital make-up of the electronic states", "method": {"name": "r²SCAN, with Löwdin's projections of the states", "program": "our DFT code", "known_error": "In our tests on 61 crystals, our DFT code and VASP agreed within 0.05 eV on a centre and 1 point on a share nine times in ten, but another choice of orbitals often changes a share by 10 to 60% of itself, and typically moves a centre by 0.1 eV, or by 0.3 for an early metal's d and 0.7 for a metal's p."}, "notes": ["Our DFT code projects the states on free atoms' orbitals, made orthogonal by Löwdin's method, and our own script averages over energy, so counts and shares are approximate.", "A shell's centre is the mean energy of the middle 80% of its filled states, over all its element's atoms, and its marks are the means around their 10% and 90% points. Its count includes its share of the bonds, so a formally empty shell has one too.", "Energies are from the Fermi level, and states are counted down to −12 eV, or −17 for La 5d and Y 4d. A shell may have gaps between its marks, so its centre is a mean and needn't be a level. Weight in a distant band can pull a mark far out, and the centre too.", "Densities of states are of both spins, and are converged to about 5%, except beside narrow peaks and in dips. Those at the Fermi level are averaged over about 0.1 eV, so beside a steep edge they take in its tail.", "The rest of the states lies in shells that aren't named, such as most elements' outer s, or in no orbital, as between the atoms. Most metals' empty p shells aren't projected on, so their neighbours' counts and shares take in part of that weight.", "The d shells of La and Y are wide enough to take in part of the neighbours' states, so their weight in the filled states and at the Fermi level can be too high.", "The f shell of La is empty in the free atom, so its count is mixed in from other states, and its weight in the filled states and at the Fermi level depends much on the projection."], "values": {"filled_shells": {"La 5d": {"electrons_per_atom": 2.2, "centre_eV": -2.19, "lower_mark_eV": -4.1, "upper_mark_eV": -0.2}, "La 4f": {"electrons_per_atom": 0.2, "centre_eV": -1.99, "lower_mark_eV": -3.8, "upper_mark_eV": -0.2}, "Y 4d": {"electrons_per_atom": 2.0, "centre_eV": -2.47, "lower_mark_eV": -4.2, "upper_mark_eV": -0.3}, "Pd 4d": {"electrons_per_atom": 9.3, "centre_eV": -3.39, "lower_mark_eV": -4.1, "upper_mark_eV": -2.4}}, "states_at_the_fermi_level_per_eV_per_atom": 0.62, "mean_states_per_eV_per_atom_in_ranges_from_the_fermi_level": {"−1.5 to 0 eV": 0.48, "−0.3 to 0 eV": 0.58, "0 to 0.3 eV": 0.67, "0 to 1.5 eV": 0.97}, "shares_at_the_fermi_level_percent": {"Y 4d": 43, "La 5d": 18, "Pd 4d": 14, "La 4f": 2, "the rest": 24}, "states_at_the_fermi_level_per_eV_per_atom_of_its_element": {"La 5d": 1.08, "La 4f": 0.1, "Y 4d": 0.66, "Pd 4d": 0.17}}, "structure": {"cell": {"a": 3.519, "c": 17.771}, "sites": [["La", "1a", 0, 0, 0], ["Y", "2g", 0, 0, 0.2066], ["Y", "2g", 0, 0, 0.4024], ["Pd", "1d", 0.5, 0.5, 0.5], ["Pd", "2h", 0.5, 0.5, 0.1148], ["Pd", "2h", 0.5, 0.5, 0.3055]], "relaxed_in": "r²SCAN", "starting_structure": "a calculated one from the Alexandria database"}, "ground_state": {"method": "r²SCAN", "program": "our DFT code", "energy_above_hull_meV_per_atom": 43, "magnetic_order": "none"}, "notes_on_the_results": {"notes": ["Within 1.5 eV of the Fermi level the density of states, per eV and atom and averaged over about 0.1 eV, is highest (1.51) at +1.30 eV. Within 1.5 eV of the Fermi level it is lowest (0.28) at −1.00 eV."]}, "run_times": {"this_property": ["Our DFT code, r²SCAN single point with density of states (10 atoms, 300 k-points, 1,444-point k-mesh for the density of states): 26 s on 16 vCPUs (AMD EPYC)."]}}